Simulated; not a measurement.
{"formula": "BaFe2Si2", "space_group": "I4/mmm", "property": "magnetic ordering temperature, exchange couplings and magnons", "method": {"name": "r²SCAN linear response, with a classical Monte Carlo", "program": "The DFT code and UppASD 6.0.2"}, "notes": ["The spins are turned slightly, with all the electrons free to relax, and the energy is mapped on E = −Σ J e·e over pairs of unit vectors, so a positive J favours parallel spins.", "The response is on a k-mesh of 288 points, with 212 empty bands and a smearing of 0.1 eV.", "The Curie–Weiss temperature is much rougher than an ordering temperature, and can have the wrong sign where couplings compete.", "A coupling's neighbours are the number of such pairs that an atom of its first site has, on average.", "The remaining notes are on the crystal's structure and ground state.", "r²SCAN puts the magnetic metals Cr, Fe and Co too low in energy beside many of their compounds, so one that has been made can seem unstable, most of all where that element is among its competing phases.", "r²SCAN can give a metal moments that are too large, or that the real one lacks, and can choose the wrong order."], "caution": "Some of these results are doubtful; see the notes after them.", "values": {"neel_temperature_K": 280, "mean_field_temperature_K": 976, "curie_weiss_temperature_K": -2240, "model_keeps_the_order": null, "magnon_bandwidth_meV": null, "mean_spins_with_what_they_induce_μB": {"Fe": 1.97}, "chief_couplings": [{"pair": "Fe–Fe", "distance_Å": 2.96, "neighbours": 4, "spins": "opposed", "J_meV": -101.8}, {"pair": "Fe–Fe", "distance_Å": 4.18, "neighbours": 2, "spins": "parallel", "J_meV": -48.5}, {"pair": "Fe–Fe", "distance_Å": 4.18, "neighbours": 2, "spins": "parallel", "J_meV": -33.5}, {"pair": "Fe–Fe", "distance_Å": 6.51, "neighbours": 4, "spins": "opposed", "J_meV": -2.2}, {"pair": "Fe–Fe", "distance_Å": 6.51, "neighbours": 4, "spins": "parallel", "J_meV": -0.7}]}, "structure": {"cell": {"a": 4.184, "c": 11.596}, "sites": [["Ba", "2a", 0, 0, 0], ["Fe", "4d", 0, 0.5, 0.25], ["Si", "4e", 0, 0, 0.3341]], "relaxed_in": "r²SCAN", "starting_structure": "a calculated one from the Alexandria database"}, "ground_state": {"method": "r²SCAN", "program": "dft", "energy_above_hull_meV_per_atom": 139, "magnetic_order": "antiferromagnetic"}, "notes_on_the_results": {"notes": ["With all its spins parallel, the crystal lies 70 meV per spin above this order in r²SCAN, which is far less than in the model. So its spins don't follow the model, and none of these values can be relied on.", "In this calculation it is a metal.", "All of one atom's couplings add up to: Fe +272 meV. In such a sum each counts as positive where it favours this order. The model fades them out between 7 and 14 Å, and each sum is of the faded ones, though the chief couplings are given whole. Pairs that the crystal's symmetry relates have different couplings in this order, which no Heisenberg model on a rigid lattice would give. One cause may be that the order strains the cell, so that the pairs' lengths differ from those listed by up to 0.04 Å. The couplings are therefore averaged for all but the magnons, and then add up to: Fe +252 meV. In the model, parallel spins lie 415 meV per spin above this order, with the structure held.", "Cooled in UppASD, the model ends in a collinear state that may be only another domain of the calculated order, 0.31 meV per spin below this order. That gain is 0.2% of the cooled state's energy. In that state the Fe–Fe pairs at 6.51 Å that are opposed in this order have a mean cosine of +1.00, and the Fe–Fe pairs at 7.15 Å that are parallel in this order have a mean cosine of −1.00.", "In a classical Monte Carlo (UppASD) the cooled state orders at 280 K, against 976 K in mean field. That state may not be the calculated order, but is nearly level with it and has no net moment either, so its temperatures are taken for the crystal's. In one direction its order has next to no stiffness, since its layers or chains are hardly coupled or since couplings cancel, and a lone layer or chain of such spins never quite orders. So the Monte Carlo's figure is only an estimate: the temperature at which the order spreads across the finite sample that was simulated, or across one of its layers. Whether and where the real crystal orders would depend on its anisotropy and on quantum fluctuations, which are left out. Couplings that oppose this order cancel 43% of those that favour it. The Monte Carlo's figure is sensitive to errors in that share.", "The remaining notes are on the crystal's structure and ground state.", "In its magnetic order, a distortion shifts atoms by up to 0.02 Å, which is averaged out in the structure that is given."]}, "run_times": {"this_property": ["r²SCAN single point (20 atoms, 50 k-points, spin-polarised, light settings): 21 s on 4 vCPUs (Intel Xeon).", "r²SCAN single point with exchange couplings (20 atoms, 288 k-points, spin-polarised): 61 min on 16 vCPUs (Intel Xeon).", "UppASD, classical Heisenberg Monte Carlo temperature scan with the model's ground state and spin waves (8 spins and 928 couplings per cell, supercells of some thousands of spins): 1.7 min on 16 vCPUs (Intel Xeon).", "Together these used 17 vCPU-hours."]}}